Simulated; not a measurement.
{"formula": "LiTl2CrBr6", "space_group": "P2_1/c", "property": "electric field gradients and quadrupole couplings", "method": {"name": "r²SCAN+U+rVV10 (U = 1 eV on Cr)", "program": "dft", "known_error": "In our tests on 74 crystals, none a known magnet or with a U, 83 quadrupole couplings lay typically 10% from the measured ones, but small ones can be far off, and in four salts with nearly degenerate d orbitals Fe's Mössbauer splittings were mostly 1.6 to 3 times too large."}, "notes": ["The gradients are for atoms at rest. Vzz is the tensor's principal value of largest size. A coupling is the size of eQVzz/h, for the isotope's tabulated quadrupole moment Q (Stone, IAEA, INDC(NDS)-0833, 2021). A site's number counts its element's sites in the structure's order.", "Spin–orbit coupling is left out, which can move the gradients at and beside Tl. In our tests it moved some heavy elements' by next to nothing, and Bi's in Bi₂Se₃ by over half.", "We haven't compared a gradient at Tl with measurement, so the known error doesn't cover it.", "The gradients are those of the magnetic state, whose order, uneven filling of the orbitals or slight distortion can give a site a gradient or an asymmetry that the structure's symmetry forbids. Where it makes a site's atoms differ, the largest is given. An NQR line leaves out the hyperfine field of that order, which would split it.", "The remaining notes are on the crystal's structure and ground state.", "In our tests on five chlorides and bromides, the gap in r²SCAN with a U was up to 1.5 eV too narrow.", "r²SCAN+U+rVV10 can choose the wrong magnetic order, or give one to a crystal that really has none."], "values": {"sites": {"Li": {"Vzz_1e21_V_per_m2": 0.024, "asymmetry": 0.19, "isotope": "7Li", "quadrupole_coupling_size_MHz": 0.023, "highest_NQR_line_MHz": 0.012}, "Tl": {"Vzz_1e21_V_per_m2": 4.82, "asymmetry": 0.53}, "Cr": {"Vzz_1e21_V_per_m2": -0.085, "asymmetry": 0.32, "isotope": "53Cr", "quadrupole_coupling_size_MHz": 0.308, "highest_NQR_line_MHz": 0.156}, "Br1": {"Vzz_1e21_V_per_m2": 25.0, "asymmetry": 0.05, "Vzz_axis": "towards a neighbouring Cr", "isotope": "79Br", "quadrupole_coupling_size_MHz": 187, "highest_NQR_line_MHz": 93.4}, "Br2": {"Vzz_1e21_V_per_m2": 25.5, "asymmetry": 0.07, "Vzz_axis": "towards a neighbouring Cr", "isotope": "79Br", "quadrupole_coupling_size_MHz": 190, "highest_NQR_line_MHz": 95.2}, "Br3": {"Vzz_1e21_V_per_m2": 25.0, "asymmetry": 0.09, "Vzz_axis": "towards a neighbouring Cr", "isotope": "79Br", "quadrupole_coupling_size_MHz": 187, "highest_NQR_line_MHz": 93.6}}}, "structure": {"cell": {"a": 7.198, "b": 7.252, "c": 12.664, "beta": 124.22}, "sites": [["Li", "2a", 0, 0, 0], ["Tl", "4e", 0.2376, 0.0449, 0.7498], ["Cr", "2d", 0.5, 0, 0.5], ["Br", "4e", 0.1914, 0.2011, 0.4738], ["Br", "4e", 0.2793, 0.7166, 0.4791], ["Br", "4e", 0.3123, -0.0043, 0.2614]], "relaxed_in": "r²SCAN+U+rVV10 (U = 1 eV on Cr)", "starting_structure": "a calculated one from the Alexandria database"}, "ground_state": {"method": "r²SCAN+U+rVV10", "program": "dft", "energy_above_hull_meV_per_atom": 21, "magnetic_order": "antiferromagnetic"}, "notes_on_the_results": {"notes": ["By Löwdin's projections, Br1's p orbital along the axis of Vzz holds 1.70 electrons, and the two across it 1.86 each on average; Br2's p orbital along the axis of Vzz holds 1.70 electrons, and the two across it 1.87 each on average; Br3's p orbital along the axis of Vzz holds 1.70 electrons, and the two across it 1.86 each on average. These counts move charge from anions to cations, so they compare only between sites with like neighbours, and to about 0.03 electron. In our tests an imbalance of under 0.2 electron followed the gradient poorly.", "The remaining notes are on the crystal's structure and ground state.", "The spins lie 7.2 Å or more apart and hardly couple, so they would be paramagnetic at all but the lowest temperatures."]}, "run_times": {"this_property": ["r²SCAN+U+rVV10 single point with electric field gradients (20 atoms, 72 k-points, spin-polarised): 53 s on 16 vCPUs (Intel Xeon).", "r²SCAN+U+rVV10 single point (20 atoms, 72 k-points, spin-polarised): 1.9 min on 16 vCPUs (Intel Xeon).", "Together these used 44 vCPU-minutes."]}}